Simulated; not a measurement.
{"title": "Hf dissolved in OsAl", "series": ["Guests in OsAl, on the Al site", "Guests in OsAl, on the Os site", "Hf in intermetallic compounds, on a host atom's site"], "method": "Plane-wave PAW DFT in our DFT code, in a neutral periodic cell of the ideal crystal, of fixed size, at 0 K, with no zero-point energy or spin–orbit coupling. The learned potential PET-MAD-S 1.6 proposed starting structures, and gives none of the values. r²SCAN relaxed them with quicker settings: a 2×2×2 k-mesh, a smearing of 0.2 eV, coarser grids, larger cores for a host's late metals, and plane waves that fade out around 390 eV. r²SCAN's energies are single points at those structures, on a 5×5×5 mesh (interpolated from a coarser one) with that cutoff at 570 eV and a search for lower electronic and magnetic states, and are extrapolated from a smearing of 0.1 eV to none. PBEsol, RPBE and optB86b-vdW gave single points on the coarse mesh, with spin only where r²SCAN has moments and with those structures stretched to each one's own lattice, and take r²SCAN's correction for the mesh.", "definitions": "A solution energy is that of putting one guest atom in the crystal, and is positive where that costs energy. The guest comes from hexagonal close-packed Hf. A removed host atom goes to a reservoir at either of two limits. Each is where the host meets that pure element (hexagonal close-packed Os; face-centred cubic Al) or, if that comes first, where the other element's vacancies cost nothing. Each method has its own limits, which are named as in r²SCAN. These are outer bounds, which ignore antisites, the host's other compounds and any that the guest would form. A relaxation volume is by how much the defect would swell a free crystal, from the cell's pressure. The strain energy is roughly what that swelling would take off the solution energy, and hasn't been taken off. A route's highest saddle includes the making of any vacancy, and so is its activation energy in equilibrium, along its easiest direction. Routes and sites that aren't listed aren't compared, and may be lower.", "known_errors": "These solution energies haven't been checked against measurements. In compounds, activation energies were on average 51% off the measured ones, and 9 of 10 were too high. That misses our mark for the values. In tests, a final mesh 1.6 times as dense moved 9 solution energies by 0.03 eV on average (0.9% of their size, and 0.06 eV at most). Cells of twice the size moved 15 solution energies by 0.05 eV on average (1.4% of their size, and 0.19 eV at most). VASP in our DFT code's place moved 9 solution energies by 0.01 eV on average (0.3% of their size, and 0.03 eV at most).", "doubts": ["Some of these results are doubtful; see the notes after them."], "host": {"name": "OsAl", "structure": "CsCl type", "space_group": "Pm-3m (221)", "r²SCAN lattice constants, Å": [2.998, 2.998, 2.998], "r²SCAN bulk modulus, GPa": 253, "supercell": "108 sites, at least 12.72 Å from their images", "formation energy, eV per atom": {"r²SCAN": -0.44, "PBEsol": -0.35, "RPBE": -0.36, "optB86b-vdW": -0.37}, "r²SCAN mean Bader charges, e": {"Os": -2.29, "Al": 2.29}, "r²SCAN chemical potentials, in eV from the pure elements'": {"Os-rich": {"Os": 0.0, "Al": -0.89}, "Al-rich": {"Os": -0.89, "Al": 0.0}}}, "sites": {"on the Os site": {"solution energy, eV": {"against pure Os": {"r²SCAN": 0.07, "PBEsol": 0.07, "RPBE": 0.09, "optB86b-vdW": 0.05}, "Os-rich": {"r²SCAN": 0.07, "PBEsol": 0.07, "RPBE": 0.09, "optB86b-vdW": 0.05}, "Al-rich": {"r²SCAN": -0.81, "PBEsol": -0.64, "RPBE": -0.64, "optB86b-vdW": -0.68}}, "agreement": "r²SCAN, PBEsol, RPBE and optB86b-vdW put its value against pure Os from 0.05 to 0.09 eV, a spread of 57% of r²SCAN's value.", "in r²SCAN": {"guest's nearest atoms' distances, Å": {"Al": [2.76, 2.76, 2.76, 2.76, 2.76, 2.76, 2.76, 2.76], "Os": [2.91, 2.91, 2.91, 2.91, 2.92, 2.92]}, "guest's Bader charge, e": 1.35, "guest's Bader volume, Å³": 12.9, "guest's moment, μB": 0.0, "relaxation volume, Å³": 9.0, "those distances in the perfect crystal, Å": {"Al": [2.6, 2.6, 2.6, 2.6, 2.6, 2.6, 2.6, 2.6], "Os": [3.0, 3.0, 3.0, 3.0, 3.0, 3.0]}, "guest's distance from the site, Å": 0.0, "largest move of a host atom, Å": 0.17, "strain energy of the fixed cell, eV": 0.04, "atoms around the guest (x y z from it, Å)": "Al -1.60 -1.60 1.59; Al -1.60 -1.60 -1.59; Al -1.60 1.60 1.59; Al 1.60 -1.60 1.59; Al 1.60 1.60 1.59; Al -1.60 1.60 -1.59; Al 1.60 -1.60 -1.59; Al 1.60 1.60 -1.59; Os 0.00 -2.91 0.00; Os -2.91 0.00 0.00; Os 0.00 2.91 0.00; Os 2.91 0.00 0.00; Os 0.00 0.00 -2.92; Os 0.00 0.00 2.92"}}, "on the Al site": {"solution energy, eV": {"against pure Al": {"r²SCAN": -0.44, "PBEsol": -0.4, "RPBE": -0.37, "optB86b-vdW": -0.45}, "Os-rich": {"r²SCAN": -1.33, "PBEsol": -1.11, "RPBE": -1.1, "optB86b-vdW": -1.19}, "Al-rich": {"r²SCAN": -0.44, "PBEsol": -0.4, "RPBE": -0.37, "optB86b-vdW": -0.45}}, "agreement": "r²SCAN, PBEsol, RPBE and optB86b-vdW put its value against pure Al from -0.45 to -0.37 eV, a spread of 18% of r²SCAN's value.", "in r²SCAN": {"guest's nearest atoms' distances, Å": {"Os": [2.68, 2.68, 2.68, 2.68, 2.68, 2.68, 2.68, 2.68], "Al": [3.0, 3.0, 3.0, 3.0, 3.0, 3.0]}, "guest's Bader charge, e": 1.7, "guest's Bader volume, Å³": 10.7, "guest's moment, μB": 0.0, "relaxation volume, Å³": 8.1, "those distances in the perfect crystal, Å": {"Os": [2.6, 2.6, 2.6, 2.6, 2.6, 2.6, 2.6, 2.6], "Al": [3.0, 3.0, 3.0, 3.0, 3.0, 3.0]}, "guest's distance from the site, Å": 0.0, "largest move of a host atom, Å": 0.09, "strain energy of the fixed cell, eV": 0.04, "atoms around the guest (x y z from it, Å)": "Os 1.55 1.55 -1.55; Os -1.55 -1.55 1.55; Os -1.55 1.55 1.55; Os 1.55 -1.55 -1.55; Os -1.55 1.55 -1.55; Os -1.55 -1.55 -1.55; Os 1.55 1.55 1.55; Os 1.55 -1.55 1.55; Al 3.00 0.00 0.00; Al 0.00 -3.00 0.00; Al 0.00 3.00 0.00; Al -3.00 0.00 0.00; Al 0.00 0.00 3.00; Al 0.00 0.00 -3.00"}}}, "compared": {"Os-rich": {"lowest of these sites": {"r²SCAN": "Al site", "PBEsol": "Al site", "RPBE": "Al site", "optB86b-vdW": "Al site"}, "each route's highest saddle over the guest on its lowest site, eV": {"by Os vacancies": {"r²SCAN": 5.65, "PBEsol": 5.53, "RPBE": 5.13, "optB86b-vdW": 5.37}, "by Al vacancies": {"r²SCAN": 6.53, "PBEsol": 6.4, "RPBE": 5.87, "optB86b-vdW": 6.18}}, "lowest of these routes": {"r²SCAN": "by Os vacancies", "PBEsol": "by Os vacancies", "RPBE": "by Os vacancies", "optB86b-vdW": "by Os vacancies"}}, "Al-rich": {"lowest of these sites": {"r²SCAN": "Os site", "PBEsol": "Os site", "RPBE": "Os site", "optB86b-vdW": "Os site"}, "each route's highest saddle over the guest on its lowest site, or in a pair with a vacancy where that lies lower, eV": {"by Os vacancies": {"PBEsol": 3.64, "RPBE": 3.22, "optB86b-vdW": 3.39}, "by Al vacancies": {"r²SCAN": 7.82, "PBEsol": 7.34, "RPBE": 6.86, "optB86b-vdW": 7.15}}, "such a pair's depth under the lowest site, with its vacancy paid for and with no clusters, eV": {"on Os sites": {"r²SCAN": 0.04, "PBEsol": -0.15, "RPBE": -0.01, "optB86b-vdW": -0.11}}, "lowest of these routes": {"r²SCAN": "by Os vacancies", "PBEsol": "by Os vacancies", "RPBE": "by Os vacancies", "optB86b-vdW": "by Os vacancies"}}}, "notes_on_the_results": {"doubts": ["The route by Os vacancies has doubts, which its own record lists.", "The route by Al vacancies has doubts, which its own record lists."]}, "run_times": ["r²SCAN relaxation of the perfect supercell, in our DFT code (108 atoms): 31 s on 16 vCPUs (AMD EPYC).", "r²SCAN single points at the full cutoff, on the fine mesh with a search for lower electronic states, and on the coarse mesh, in our DFT code, 3 runs (108 atoms): 37 to 66 s each on one H100.", "single points in PBEsol, RPBE, optB86b-vdW, in our DFT code, 3 runs (108 atoms): 13 to 16 s each on one H100.", "relaxations of a reference crystal or molecule in each functional, in our DFT code, 8 runs (1 to 2 atoms): 6 to 38 s each on 8 vCPUs (AMD EPYC).", "a search for single sites' forms with the learned potential PET-MAD-S 1.6, which only proposes structures, 2 runs (108 atoms): 63 to 65 s each on 4 vCPUs (AMD EPYC).", "r²SCAN relaxations of one site, in our DFT code, 2 runs (108 atoms): 48 to 50 s each on 8 vCPUs (AMD EPYC 9755)."]}